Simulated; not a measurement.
{"formula": "CrAt3", "space_group": "R-3", "property": "relaxed structure and formation energy", "method": {"name": "r²SCAN+rVV10", "program": "our DFT code", "known_error": "On layered crystals in our tests, it missed measured formation enthalpies by 0.08 eV per atom and volumes by 1.9% on average."}, "notes": ["DFT took every step of the relaxation. No distortion of lower symmetry was looked for, except any that an order of spins or orbitals brings, so the crystal may be unstable against one.", "The values with spin–orbit coupling rest on a further run, with no atom moved and the spins started along c. All the others leave it out. In our tests on six compounds, our DFT code and VASP differed by 0.01 eV per atom on average in the coupling's effect on the formation energy.", "The hull is built from a list of measured and predicted phases of these elements, in the same method. Most of those were relaxed by a learned potential and then loosely by DFT, which in a few left the potential's cell as it was.", "Nearly all the compounds of At from which the hull is built are copies of like elements' compounds, so a missing competing phase is likelier than usual.", "Astatine has no stable isotope, so this crystal is radioactive.", "Without a U, the gap in r²SCAN+rVV10 of a compound with moments on an open d shell can be several times too narrow.", "With spin–orbit coupling a gap in r²SCAN+rVV10 is usually too narrow, so it needn't be nearer the real one than the gap without.", "r²SCAN+rVV10 can choose the wrong magnetic order, or give one to a crystal that really has none."], "caution": "Some of these results are doubtful; see the notes after them.", "values": {"formation_energy_eV_per_atom": -0.407, "energy_above_hull_meV_per_atom": 0, "band_gap_eV": 0.87, "gap_is_direct": false, "least_direct_gap_eV": 1.04, "density_g_per_cm3": 7.63, "volume_Å3_per_atom": 37.12, "magnetic_order": "ferromagnetic", "kind_of_order_is_decided_in_this_method": true, "net_moment_μB_per_formula_unit": 3.0, "formation_energy_with_spin_orbit_eV_per_atom": -0.309, "band_gap_with_spin_orbit_eV": 0.0, "dimensions_of_bonding": 2, "is_polar": false, "nearest_neighbours_Å": {"Cr–At": 2.83}, "neighbours": {"Cr": "6 At at 2.83 Å [CrAt₆ octahedron]", "At": "2 Cr at 2.83 Å (93° apart)"}, "lowest_mixture_of_other_formulas": [{"formula": "CrAt2", "space_group": "Cmc2_1", "share_of_atoms": 0.75, "formation_energy_eV_per_atom": -0.354, "structure_is_by_analogy": true}, {"formula": "At", "share_of_atoms": 0.25}], "energy_above_that_mixture_meV_per_atom": -142}, "structure": {"cell": {"a": 7.114, "c": 20.324}, "sites": [["Cr", "6c", 0, 0, 0.1661], ["At", "18f", 0.0018, 0.3504, 0.4198]], "relaxed_in": "r²SCAN+rVV10", "before_relaxation": {"source": "a guess, made by putting other elements into another crystal's structure, with its cell estimated from like compounds, by learned potentials and a fit to DFT's volumes", "space_group": "R-3", "cell": {"a": 7.175, "c": 21.651}, "sites": [["Cr", "6c", 0, 0, 0.1667], ["At", "18f", 0.0001, 0.3592, 0.4316]]}}, "notes_on_the_results": {"notes": ["The strongest bonds, judged by their lengths, form layers, and the shortest contact between those is At–At at 4.22 Å.", "The formation energy is relative to antiferromagnetic bcc Cr and solid At₂ (a calculated form, as the solid has never been made).", "Another structure of this formula, one built by analogy with a form of CrCl₃, in space group C2/m, lies 2 meV per atom above the crystal, which counts as a tie, and has nearly the same volume.", "r²SCAN puts the magnetic metals Cr, Fe and Co too low in energy beside many of their compounds, so one that has been made can seem unstable, most of all where that element is among its competing phases. In our tests, the formation energies of CoSb, Co₂P, Zr₂Co, HfCo₂, FeGe, FeSi and Cr₃Si lay about 0.1 to 0.2 eV per atom above measured ones, but those of Pt's alloys with Cr or Fe (CrPt₃, FePt, FePt₃ and Fe₃Pt) lay about as far below. Spin–orbit coupling, left out unless a result names it, is strong in At. In our r²SCAN tests it raised four astatides' formation energies by 0.2 eV per At atom, lowered KAtF₄'s by as much, and narrowed the astatides' gaps by up to 0.9 eV.", "The band gap is indirect, from Γ to a point near k = (0.18, −0.12, 1.31). Both edges of the gap belong to the majority spin. The least direct gap within one spin lies at a point near k = (0.03, 0.09, 1.14). Here k is in the reciprocal axes of the conventional cell.", "With spin–orbit coupling any gap is at most 0.04 eV."]}, "run_times": {"relaxation_and_ground_state": ["Our DFT code, r²SCAN+rVV10 single point, 4 runs (8 atoms, spin-polarised): from 47 s (50 k-points, light settings) to 68 s (50 k-points) on 4 vCPUs (Intel Xeon), summing to 3.7 min.", "Our DFT code, r²SCAN+rVV10 single point, 8 runs (spin-polarised): from 16 s (16 atoms, 25 k-points, light settings) to 68 s (8 atoms, 200 k-points) on 16 vCPUs (Intel Xeon), summing to 5.1 min.", "Our DFT code, r²SCAN+rVV10 relaxation, 6 runs (spin-polarised): from 61 s (8 atoms, 196 k-points, 2 steps) to 16 min (32 atoms, 49 k-points, 6 steps) on 16 vCPUs (Intel Xeon), summing to 39 min.", "Our DFT code, r²SCAN+rVV10 single point with band energies, 3 runs (8 atoms, 196 k-points, spin-polarised): from 59 s (bands at 89 k-points) to 67 s (bands at 38 k-points) on 16 vCPUs, summing to 3.1 min.", "Our DFT code, r²SCAN+rVV10 single point with band energies (8 atoms, 50 k-points, bands at 16 k-points, spin-polarised): 2.4 min on 4 vCPUs (Intel Xeon).", "Our DFT code, r²SCAN+rVV10+SOC single point with band energies (8 atoms, 50 k-points, bands at 16 k-points): 2.1 min on 16 vCPUs (Intel Xeon).", "Together these used 14 vCPU-hours."]}}